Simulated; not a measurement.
{"material": "amorphous SiO₂/largely crystalline HfO₂ with an oxide layer of 75% Cs and 25% Pb", "family": "dipole layers between amorphous silica and largely crystalline hafnia", "design": {"dopant": "Cs", "codopant": "Pb", "share": 25}, "added_cations_1e14_per_cm2": {"Cs": 5.44, "Pb": 1.81}, "method": "Learned potentials made this structure. NEP89 quenched the two films, and PET-MAD relaxed them, and then, with every mass set to 25 u, melted the middle of the stack at 5000 K, held it at 3200 K for 4.5 ps, cooled it to 1400 K in 9 ps and then to 100 K, and relaxed it. r²SCAN at 500 eV (PAW, Γ point, dipole correction) then relaxed it for up to 12 steps, towards 0.12 eV/Å. Atoms tagged 0 stayed where the potentials put them, and those tagged 2 moved as one body. The undoped stacks' and crystalline oxides' values were calculated beforehand in the DFT code, with the same PAW files. A threshold shift is the vacuum step of a blank, which is the same stack with a layer of HfO₂, less this stack's.", "check_against_measurements": "This method missed its check: for six elements, differences between mean shifts were 0.32 V off, where 0.25 was allowed and predicting no change gives 0.44. That supports a large change's direction, and not its size. The other quantities are unchecked. No measured shift was compared for Cs. No measured shift was compared for Pb.", "limits": "There is no silicon channel, gate metal or fixed charge, and the layer was put at the interface by hand. The potentials have no explicit long-range electrostatics. PET-MAD's energies favour large dipoles more than r²SCAN's do, so it probably exaggerates differences between layers. The slab's free faces can set its gap. The melt's height is fixed by an assumed volume for each oxide, which the added thickness mostly repeats.", "note": "This is one small glass. Its step scatters from glass to glass by 0.6 to 1.2 V, depending on the layer, so only the mean of many is a prediction. A state's shares are as the DFT code divides it among the atoms, and another division would give other shares.", "zero_of_the_shifts": "The blank only adds HfO₂ to HfO₂, which should shift nothing, yet its vacuum step lies 0.26 ± 0.05 V from that of the stack with no layer, for an unknown cause. So the zero of these shifts is unsure by about that much, and those from the blank were mostly more negative than the measured ones.", "threshold_shift_of_all_cells_V": {"mean": -2.036, "standard_error": 0.105, "cells": 127, "mean_from_the_stack_with_no_layer": -1.767}, "r2SCAN": {"vacuum_step_hafnia_less_silica_eV": 0.602, "slab_gap_eV": 3.242, "highest_filled_state_shares": {"Si": 0.0, "O": 0.77, "Hf": 0.04, "Pb": 0.19, "Cs": 0.01}, "lowest_empty_state_shares": {"Si": 0.28, "O": 0.68, "Hf": 0.0, "Pb": 0.01, "Cs": 0.03}, "threshold_shift_V": -1.849, "largest_force_left_eV_per_angstrom": 0.292, "dopants": {"Cs": {"effective_coordination_number": 4.8, "oxygen_bond_angstrom": 3.033, "share_of_its_oxygens_on_Si": 0.3, "share_of_its_oxygens_on_Hf": 0.7}, "Pb": {"effective_coordination_number": 3.77, "oxygen_bond_angstrom": 2.312, "share_of_its_oxygens_on_Si": 0.0, "share_of_its_oxygens_on_Hf": 1.0}}, "Si_O_Si_bridges": 47, "oxygens_on_one_Si": 2, "O_O_bonds": 0}, "structure_from_the_learned_potentials": {"cell_angstrom": [10.5, 10.5, 30.0], "elements": "Si O O O O O O Si O Si O O Si O Si Si O O O O O O O Si O Si Si Si O Si O O Si O Si O O O Si Si O O O O O O Si Si O O O O O O Si Si O O O O O Si Si O O O O Si O Si O Si Hf O O Hf O O Hf Hf Hf O O Hf O O Hf O O O O O O Hf Hf O O Hf O O O O O O O O Hf O O Hf O O Hf Hf O O Hf O O O O O O Hf O Hf O O O Hf O O O Hf Hf Hf Hf O O O O O Hf Hf O Pb O Cs Cs Cs O O Cs Pb O Cs Cs", "tags": "1110101010101110100110010101011000111110100101100001110011010011010000012111122211122211212122121112111211122212212212112221211112122121212122221111111111111", "positions_angstrom": [[7.428, 4.346, 12.028], [2.09, 10.458, 11.179], [0.99, 5.9, 13.044], [4.388, 4.452, 5.997], [2.326, 7.775, 11.687], [7.135, 4.186, 5.93], [2.529, 2.481, 11.724], [8.097, 5.47, 6.305], [7.298, 2.881, 12.512], [2.338, 1.19, 5.741], [6.395, 1.176, 9.762], [5.652, 2.505, 7.374], [5.752, 7.637, 9.545], [7.164, 6.822, 9.575], [10.18, 5.329, 12.176], [0.326, 8.301, 8.366], [8.121, 8.076, 11.729], [5.387, 7.601, 7.974], [7.51, 8.94, 6.908], [6.88, 10.29, 12.101], [3.774, 6.132, 12.931], [2.685, 3.723, 7.709], [7.8, 0.941, 7.498], [1.598, 3.605, 10.964], [9.202, 10.196, 5.352], [5.894, 0.059, 10.865], [0.176, 9.542, 5.684], [2.358, 6.226, 12.152], [9.549, 5.746, 5.604], [3.143, 1.168, 10.955], [10.054, 6.401, 10.956], [5.148, 8.707, 5.713], [6.307, 1.23, 8.146], [0.181, 9.492, 7.298], [1.547, 8.957, 10.933], [6.18, 5.346, 12.373], [9.478, 8.294, 9.29], [4.816, 6.855, 10.629], [7.338, 5.293, 9.038], [5.132, 10.328, 5.969], [8.73, 5.126, 12.801], [1.743, 5.409, 5.769], [5.978, 4.854, 8.211], [2.331, 5.06, 10.98], [0.517, 6.892, 7.576], [3.373, 1.62, 9.416], [5.191, 6.59, 12.21], [0.481, 6.482, 6.002], [0.49, 7.967, 5.216], [2.345, 2.781, 5.284], [3.814, 0.568, 5.424], [5.756, 9.176, 10.043], [1.575, 8.619, 9.351], [0.171, 3.848, 11.681], [2.765, 4.144, 6.139], [6.256, 7.944, 6.644], [7.685, 4.413, 10.355], [5.803, 7.937, 12.876], [8.501, 5.274, 7.881], [4.534, 0.641, 11.542], [6.557, 0.323, 5.306], [7.849, 10.387, 6.237], [7.21, 8.838, 12.88], [0.031, 8.963, 11.519], [1.267, 0.123, 5.112], [1.179, 2.894, 9.545], [5.297, 0.058, 7.595], [2.272, 2.344, 8.454], [1.971, 1.234, 7.325], [5.749, 4.013, 6.82], [7.004, 6.656, 6.025], [9.439, 7.906, 10.87], [10.031, 2.209, 24.453], [10.052, 7.302, 20.896], [7.267, 3.938, 21.261], [0.778, 5.713, 20.638], [1.83, 0.482, 17.602], [3.633, 3.957, 24.88], [2.19, 7.456, 23.358], [4.781, 5.706, 24.446], [5.918, 2.398, 20.708], [1.382, 2.761, 18.966], [2.093, 7.448, 21.237], [10.029, 5.708, 24.462], [6.031, 5.707, 22.861], [6.073, 0.456, 24.827], [3.18, 3.725, 19.356], [4.067, 9.57, 19.619], [8.881, 7.459, 24.888], [9.414, 9.746, 20.164], [8.884, 0.465, 24.888], [1.362, 8.468, 18.931], [8.882, 3.956, 24.883], [4.78, 9.203, 24.452], [0.689, 9.06, 20.718], [0.78, 9.201, 22.876], [0.423, 2.0, 15.623], [8.78, 3.926, 19.355], [2.107, 3.882, 21.224], [0.824, 3.959, 24.826], [7.198, 7.558, 21.206], [7.062, 2.296, 19.101], [9.518, 1.875, 19.833], [3.308, 9.205, 23.064], [4.85, 7.2, 20.339], [6.783, 9.369, 18.955], [3.165, 7.632, 19.169], [8.56, 2.209, 23.064], [0.824, 0.458, 24.826], [7.446, 7.458, 23.355], [6.8, 0.467, 21.103], [3.632, 7.456, 24.879], [10.032, 9.207, 24.464], [6.237, 5.76, 20.728], [8.559, 9.21, 23.077], [3.305, 5.706, 23.063], [8.156, 0.449, 19.229], [0.787, 2.207, 22.871], [7.399, 5.508, 19.126], [1.56, 0.446, 21.164], [0.779, 5.711, 22.875], [3.311, 2.205, 23.07], [6.074, 3.963, 24.827], [0.692, 2.299, 20.807], [3.633, 0.454, 24.883], [3.601, 0.77, 18.325], [3.724, 2.821, 17.668], [4.802, 0.184, 16.899], [4.091, 1.852, 20.082], [7.447, 0.459, 23.36], [10.058, 4.057, 20.991], [8.558, 5.709, 23.073], [6.072, 7.453, 24.822], [5.795, 9.062, 20.657], [7.444, 3.959, 23.355], [0.134, 1.717, 17.461], [4.78, 2.206, 24.459], [2.432, 5.635, 19.173], [6.034, 2.213, 22.876], [10.119, 5.512, 18.963], [0.823, 7.458, 24.836], [6.034, 9.202, 22.869], [2.195, 3.956, 23.354], [2.196, 0.455, 23.356], [4.061, 7.492, 17.438], [5.794, 8.772, 16.821], [9.097, 0.37, 17.487], [3.058, 1.514, 14.826], [0.908, 5.076, 16.423], [0.007, 9.079, 15.659], [7.863, 9.103, 14.262], [9.326, 3.329, 17.571], [9.204, 1.367, 10.775], [8.87, 7.453, 19.015], [4.955, 4.284, 20.173], [5.725, 4.849, 16.779], [7.736, 1.613, 15.073]]}, "structure_after_r2SCAN": {"cell_angstrom": [10.5, 10.5, 30.0], "elements": "Si O O O O O O Si O Si O O Si O Si Si O O O O O O O Si O Si Si Si O Si O O Si O Si O O O Si Si O O O O O O Si Si O O O O O O Si Si O O O O O Si Si O O O O Si O Si O Si Hf O O Hf O O Hf Hf Hf O O Hf O O Hf O O O O O O Hf Hf O O Hf O O O O O O O O Hf O O Hf O O Hf Hf O O Hf O O O O O O Hf O Hf O O O Hf O O O Hf Hf Hf Hf O O O O O Hf Hf O Pb O Cs Cs Cs O O Cs Pb O Cs Cs", "tags": "1110101010101110100110010101011000111110100101100001110011010011010000012111122211122211212122121112111211122212212212112221211112122121212122221111111111111", "positions_angstrom": [[7.418, 4.307, 12.03], [2.149, 10.382, 11.198], [0.973, 5.875, 13.005], [4.388, 4.452, 5.997], [2.36, 7.702, 11.632], [7.135, 4.186, 5.93], [2.474, 2.414, 11.727], [8.097, 5.47, 6.305], [7.205, 2.877, 12.59], [2.338, 1.19, 5.741], [6.419, 1.194, 9.749], [5.652, 2.505, 7.374], [5.756, 7.632, 9.543], [7.167, 6.818, 9.56], [10.171, 5.292, 12.144], [0.326, 8.301, 8.366], [8.127, 8.027, 11.709], [5.387, 7.601, 7.974], [7.51, 8.94, 6.908], [6.888, 10.241, 12.059], [3.772, 6.08, 12.91], [2.685, 3.723, 7.709], [7.8, 0.941, 7.498], [1.562, 3.544, 10.948], [9.202, 10.196, 5.352], [5.928, 0.067, 10.826], [0.176, 9.542, 5.684], [2.354, 6.163, 12.13], [9.549, 5.746, 5.604], [3.152, 1.133, 10.955], [10.023, 6.345, 10.915], [5.148, 8.707, 5.713], [6.307, 1.23, 8.146], [0.181, 9.492, 7.298], [1.575, 8.905, 10.92], [6.196, 5.344, 12.338], [9.484, 8.273, 9.281], [4.813, 6.822, 10.594], [7.342, 5.28, 9.05], [5.132, 10.328, 5.969], [8.736, 5.076, 12.804], [1.743, 5.409, 5.769], [5.978, 4.854, 8.211], [2.326, 4.986, 10.97], [0.517, 6.892, 7.576], [3.365, 1.609, 9.417], [5.176, 6.553, 12.178], [0.481, 6.482, 6.002], [0.49, 7.967, 5.216], [2.345, 2.781, 5.284], [3.814, 0.568, 5.424], [5.75, 9.174, 10.017], [1.586, 8.614, 9.328], [0.159, 3.798, 11.696], [2.765, 4.144, 6.139], [6.256, 7.944, 6.644], [7.671, 4.396, 10.36], [5.769, 7.914, 12.816], [8.501, 5.274, 7.881], [4.572, 0.656, 11.515], [6.557, 0.323, 5.306], [7.849, 10.387, 6.237], [7.182, 8.787, 12.83], [0.067, 8.877, 11.518], [1.267, 0.123, 5.112], [1.158, 2.868, 9.519], [5.297, 0.058, 7.595], [2.272, 2.344, 8.454], [1.971, 1.234, 7.325], [5.749, 4.013, 6.82], [7.004, 6.656, 6.025], [9.447, 7.869, 10.853], [8.918, 1.757, 24.238], [8.946, 6.858, 20.688], [6.165, 3.485, 21.032], [-0.333, 5.257, 20.443], [0.74, 0.088, 17.395], [2.52, 3.506, 24.665], [1.077, 7.005, 23.143], [3.668, 5.254, 24.231], [4.822, 1.951, 20.501], [0.258, 2.338, 18.737], [0.989, 6.995, 21.013], [8.916, 5.256, 24.246], [4.918, 5.255, 22.646], [4.96, 0.004, 24.612], [2.074, 3.288, 19.158], [2.982, 9.125, 19.44], [7.768, 7.008, 24.673], [8.309, 9.308, 19.94], [7.771, 0.013, 24.673], [0.302, 8.074, 18.743], [7.769, 3.505, 24.668], [3.666, 8.752, 24.236], [-0.427, 8.623, 20.524], [-0.333, 8.75, 22.661], [-0.59, 1.692, 15.401], [7.665, 3.487, 19.176], [1.0, 3.431, 20.998], [-0.289, 3.508, 24.611], [6.109, 7.107, 20.968], [5.93, 1.833, 18.868], [8.398, 1.443, 19.625], [2.195, 8.753, 22.849], [3.748, 6.756, 20.164], [5.672, 8.922, 18.717], [2.073, 7.175, 19.022], [7.447, 1.758, 22.849], [-0.289, 0.007, 24.611], [6.333, 7.007, 23.139], [5.7, 0.02, 20.87], [2.519, 7.005, 24.664], [8.918, 8.756, 24.248], [5.12, 5.308, 20.529], [7.446, 8.759, 22.862], [2.192, 5.255, 22.848], [7.069, 0.013, 18.99], [-0.326, 1.756, 22.656], [6.282, 5.061, 18.918], [0.453, 0.002, 20.931], [-0.334, 5.26, 22.659], [2.198, 1.754, 22.854], [4.96, 3.512, 24.611], [-0.424, 1.849, 20.599], [2.52, 0.003, 24.667], [2.492, 0.307, 18.197], [2.653, 2.369, 17.484], [3.673, -0.282, 16.746], [2.979, 1.421, 19.905], [6.334, 0.008, 23.145], [8.943, 3.609, 20.804], [7.445, 5.258, 22.858], [4.959, 7.001, 24.607], [4.716, 8.62, 20.462], [6.331, 3.508, 23.139], [-0.946, 1.33, 17.229], [3.666, 1.755, 24.244], [1.328, 5.198, 18.956], [4.92, 1.761, 22.661], [9.01, 5.05, 18.768], [-0.29, 7.007, 24.621], [4.92, 8.751, 22.654], [1.082, 3.504, 23.138], [1.083, 0.004, 23.14], [2.962, 7.078, 17.269], [4.683, 8.318, 16.656], [8.043, -0.028, 17.264], [2.156, 1.241, 14.811], [-0.354, 4.626, 16.196], [-0.425, 8.448, 15.88], [7.834, 9.086, 14.2], [8.172, 2.891, 17.357], [9.466, 1.096, 12.742], [7.738, 7.022, 18.838], [3.855, 3.842, 19.932], [4.664, 4.423, 16.634], [6.511, 1.262, 15.089]]}, "run_times": ["melt and quench of 2 cells with the learned potential PET-MAD, 64 runs (157 atoms): 2,016 to 4,639 s each on 4 vCPUs (AMD EPYC, Intel Xeon).", "r²SCAN relaxation, 127 runs (157 atoms): 111 to 1,214 s each on 16 vCPUs (AMD EPYC, Intel Xeon).", "HSE06 single point, 4 runs (157 atoms): 427 to 659 s each on 16 vCPUs (AMD EPYC)."]}